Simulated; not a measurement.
{"formula": "Fe5Sb(PO4)6", "space_group": "P1", "property": "Mössbauer parameters", "of": {"nucleus": "121Sb"}, "method": {"name": "r²SCAN", "program": "dft", "known_error": "In our tests its isomer shifts missed 16 measured ones by 0.5 mm/s on average, and its quadrupole couplings missed 83 measured ones of various elements, three of them Sb's, by 10% in the median."}, "notes": ["The parameters are for atoms at rest. Velocities are for the γ ray of 37.13 keV. They are calculated without the U, on the structure and in the magnetic order that r²SCAN+U gave. The coupling is eQVzz, for the ground level's tabulated quadrupole moment Q of −543 mb (Stone, IAEA, INDC(NDS)-0833, 2021).", "The hyperfine field rests on the calculated magnetic order, leaves out its orbital and dipolar parts, and isn't given as a value. At Sb in Pd₂MnSb it was 15% too large (Phys. Rev. C 13, OSTI 7362589).", "The isomer shift is against InSb, from the density at the nucleus by a straight line that is fitted to the measured shifts of 16 sites. In our tests that line put InSb itself at +0.47 mm/s, and not at zero. How well it ranks similar crystals hasn't been tested.", "Spin–orbit coupling is left out, which can move the gradients at and beside Sb. In our tests it moved some heavy elements' by next to nothing, and Bi's in Bi₂Se₃ by over half.", "The gradients are those of the magnetic state, whose order, uneven filling of the orbitals or slight distortion can give a site a gradient or an asymmetry that the structure's symmetry forbids.", "Where the asymmetry is near 1, the signs and Vzz's axis say little.", "The remaining notes are on the crystal's structure and ground state.", "In our tests on oxides, the gap in r²SCAN with a U missed measured ones by 0.5 eV on average, and was about as often too wide as too narrow.", "r²SCAN+U can choose the wrong magnetic order, or give one to a crystal that really has none.", "With a U, an order of the d orbitals can distort a crystal far more than it really does."], "caution": "The crystal's structure or ground state is in some doubt; see the notes after the results.", "values": {"sites": {"Sb": {"isomer_shift_mm_per_s": 9.39, "quadrupole_coupling_mm_per_s": -0.49, "Vzz_1e21_V_per_m2": 1.11, "asymmetry": 0.84, "Vzz_axis": "towards a neighbouring O", "contact_hyperfine_field_T": null}}}, "structure": {"cell": {"a": 8.472, "b": 8.536, "c": 8.541, "alpha": 60.42, "beta": 60.64, "gamma": 60.67}, "sites": [["Fe", "1a", 0, 0, 0], ["Fe", "1a", 0.1367, 0.1405, 0.1401], ["Fe", "1a", 0.3498, 0.3496, 0.3489], ["Fe", "1a", 0.4931, 0.4942, 0.4945], ["Fe", "1a", 0.6364, 0.6383, 0.6382], ["Sb", "1a", 0.8504, 0.8522, 0.8512], ["P", "1a", 0.0397, 0.4499, 0.7401], ["P", "1a", 0.2459, 0.9501, 0.5348], ["P", "1a", 0.4471, 0.7398, 0.0396], ["P", "1a", 0.5342, 0.2464, 0.95], ["P", "1a", 0.739, 0.0407, 0.4484], ["P", "1a", 0.9474, 0.5348, 0.2467], ["O", "1a", 0.0001, 0.6116, 0.8055], ["O", "1a", 0.0463, 0.2609, 0.9072], ["O", "1a", 0.0787, 0.9333, 0.7373], ["O", "1a", 0.1059, 0.5042, 0.3032], ["O", "1a", 0.1739, 0.9913, 0.3839], ["O", "1a", 0.2374, 0.437, 0.5855], ["O", "1a", 0.2551, 0.9046, 0.0493], ["O", "1a", 0.301, 0.1088, 0.5045], ["O", "1a", 0.3834, 0.1735, 0.9903], ["O", "1a", 0.4004, 0.7533, 0.5584], ["O", "1a", 0.436, 0.5828, 0.2342], ["O", "1a", 0.4969, 0.6745, 0.8821], ["O", "1a", 0.5038, 0.3001, 0.1089], ["O", "1a", 0.5547, 0.4031, 0.7547], ["O", "1a", 0.5831, 0.2362, 0.4343], ["O", "1a", 0.6072, 0.8083, 0.0023], ["O", "1a", 0.6737, 0.8828, 0.4964], ["O", "1a", 0.7382, 0.0797, 0.9329], ["O", "1a", 0.7492, 0.556, 0.4013], ["O", "1a", 0.8039, 0.0033, 0.6104], ["O", "1a", 0.8839, 0.4978, 0.6709], ["O", "1a", 0.905, 0.0515, 0.2585], ["O", "1a", 0.932, 0.7369, 0.0792], ["O", "1a", 0.9887, 0.3847, 0.1748]], "relaxed_in": "r²SCAN+U (U = 2.5 eV on Fe)", "starting_structure": "a calculated one from the Materials Project"}, "ground_state": {"method": "r²SCAN+U", "program": "dft", "energy_above_hull_meV_per_atom": 23, "magnetic_order": "ferrimagnetic", "kind_of_order_is_decided_in_this_method": false}, "notes_on_the_results": {"notes": ["At Sb the calculation gives a contact hyperfine field of −13.5 T, counted as positive along the crystal's net spin moment.", "By Löwdin's projections, Sb's valence shell holds 0.93 s and 1.68 p electrons, of which the p orbital along the axis of Vzz holds 0.56 electrons, and the two across it 0.56 each on average. These counts move charge from anions to cations, so they compare only between sites with like neighbours, and to about 0.03 electron. In our tests an imbalance of under 0.2 electron followed the gradient poorly. In a few test crystals an s electron was worth about −19 mm/s of shift, and a p electron +1.", "The remaining notes are on the crystal's structure and ground state.", "The crystal's structure is within 0.1 Å of space group R3.", "The crystal's relaxation began in space group R3 with 36 atoms in the primitive cell, and didn't keep that symmetry.", "The magnetic order is undecided, since the lowest states are too close to rank with confidence.", "The electrons with a U may settle in several states, and this is the lowest that a search found in this cell."]}, "run_times": {"this_property": ["r²SCAN single point, 3 runs (36 atoms, spin-polarised): from 90 s (3×3×3 k-mesh) to 4.8 min (108 k-points) on 16 vCPUs (AMD EPYC), summing to 11 min.", "r²SCAN single point with electric field gradients (36 atoms, 108 k-points, spin-polarised): 3.9 min on 16 vCPUs (AMD EPYC).", "Together these used 3.9 vCPU-hours."]}}